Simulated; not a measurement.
{"formula": "Sc11Nb3O24", "space_group": "P1", "property": "point defect", "of": {"defect": "Ti on Nb's site", "site": ["Nb", "1a", 0.7535, 0.7491, 0.7492]}, "method": {"name": "HSE06 supercell at one k-point, with the atoms held where r²SCAN left them after a search in PBEsol, and corrected for its size", "program": "VASP 6.6.1, with our DFT code for the band gap and the permittivities, and pydefect 0.10.1 for the correction", "known_error": "Only two deep acceptors' levels were checked, which were 0.06 and 0.13 eV deeper than measured; it binds localised holes less deeply than our study in r²SCAN, by up to 2 eV in the widest gaps."}, "notes": ["Where Ti has a partly filled d or f shell, its levels are less sure, since its structures and spins come from semilocal functionals, and a hybrid too can misplace such a shell.", "This Ti has no valence electron left to give once the defect's charge is −1, so at +1 the further holes are on the host's atoms. Only the nearest neighbours are listed, so longer bonds may be left out.", "In such a compound of Nb, HSE06's gap may be too wide as well as too narrow, and the levels' depths err with it.", "The remaining notes are on the crystal's structure and ground state.", "In a wide-gap oxide of Ti, V, Nb, Ta, Mo or W, the gap in r²SCAN is typically 0 to 15% below the measured edge of absorption, by our tests."], "caution": "Some of these results are doubtful; see the notes after them.", "structure": {"cell": {"a": 6.071, "b": 6.115, "c": 23.563, "alpha": 92.93, "beta": 92.93, "gamma": 99.26}, "sites": [["Sc", "1a", 0, 0, 0], ["Sc", "1a", 0.0055, 0.8263, 0.1546], ["Sc", "1a", 0.0232, 0.6618, 0.3032], ["Sc", "1a", 0.0427, 0.3941, 0.5692], ["Sc", "1a", 0.0479, 0.1536, 0.8674], ["Sc", "1a", 0.2276, 0.7498, 0.687], ["Sc", "1a", 0.234, 0.5146, 0.9823], ["Sc", "1a", 0.2733, 0.8998, 0.5533], ["Sc", "1a", 0.2733, 0.4138, 0.1175], ["Sc", "1a", 0.3013, 0.6387, 0.8267], ["Sc", "1a", 0.477, 0.0064, 0.9364], ["Sc", "1a", 0.4869, 0.7766, 0.2312], ["Sc", "1a", 0.5118, 0.5088, 0.4986], ["Sc", "1a", 0.5145, 0.1569, 0.8043], ["Sc", "1a", 0.5517, 0.6571, 0.3664], ["Sc", "1a", 0.7315, 0.2608, 0.1857], ["Sc", "1a", 0.7381, 0.0229, 0.4815], ["Sc", "1a", 0.7719, 0.4114, 0.0548], ["Sc", "1a", 0.8048, 0.1451, 0.326], ["Sc", "1a", 0.8108, 0.91, 0.6149], ["Sc", "1a", 0.9805, 0.5099, 0.4354], ["Sc", "1a", 0.9827, 0.2716, 0.7312], ["Nb", "1a", 0.2561, 0.2452, 0.2491], ["Nb", "1a", 0.2724, 0.0849, 0.404], ["Nb", "1a", 0.5113, 0.3189, 0.6517], ["Nb", "1a", 0.5437, 0.8928, 0.0755], ["Nb", "1a", 0.7535, 0.7491, 0.7492], ["Nb", "1a", 0.7675, 0.5817, 0.9041], ["O", "1a", 0.0245, 0.6197, 0.7584], ["O", "1a", 0.0499, 0.5076, 0.8791], ["O", "1a", 0.0536, 0.7042, 0.608], ["O", "1a", 0.0845, 0.3039, 0.0453], ["O", "1a", 0.1282, 0.1694, 0.172], ["O", "1a", 0.1532, 0.1177, 0.3217], ["O", "1a", 0.1628, 0.7614, 0.3865], ["O", "1a", 0.1593, 0.8335, 0.2342], ["O", "1a", 0.1938, 0.6028, 0.5061], ["O", "1a", 0.2252, 0.2024, 0.946], ["O", "1a", 0.2327, 0.407, 0.6796], ["O", "1a", 0.2357, 0.3003, 0.7982], ["O", "1a", 0.2945, 0.865, 0.0103], ["O", "1a", 0.2966, 0.9541, 0.8564], ["O", "1a", 0.3054, 0.7625, 0.1238], ["O", "1a", 0.3386, 0.536, 0.2941], ["O", "1a", 0.3734, 0.4078, 0.4135], ["O", "1a", 0.388, 0.0683, 0.4811], ["O", "1a", 0.4028, 0.0089, 0.6422], ["O", "1a", 0.4027, 0.3687, 0.5769], ["O", "1a", 0.4438, 0.8414, 0.7572], ["O", "1a", 0.4663, 0.6496, 0.9218], ["O", "1a", 0.4731, 0.4564, 0.1962], ["O", "1a", 0.4883, 0.555, 0.0481], ["O", "1a", 0.5304, 0.1952, 0.1043], ["O", "1a", 0.5327, 0.1291, 0.2585], ["O", "1a", 0.5559, 0.0115, 0.3788], ["O", "1a", 0.5919, 0.8156, 0.5481], ["O", "1a", 0.6299, 0.6677, 0.6707], ["O", "1a", 0.6456, 0.3273, 0.7331], ["O", "1a", 0.6525, 0.6142, 0.822], ["O", "1a", 0.6539, 0.2591, 0.8876], ["O", "1a", 0.6823, 0.0989, 0.0081], ["O", "1a", 0.6976, 0.9175, 0.1693], ["O", "1a", 0.7291, 0.71, 0.446], ["O", "1a", 0.7413, 0.8057, 0.296], ["O", "1a", 0.791, 0.3635, 0.505], ["O", "1a", 0.8019, 0.4606, 0.3561], ["O", "1a", 0.8102, 0.2613, 0.632], ["O", "1a", 0.8316, 0.0376, 0.7946], ["O", "1a", 0.852, 0.8461, 0.0719], ["O", "1a", 0.8632, 0.9067, 0.9145], ["O", "1a", 0.8897, 0.568, 0.9808], ["O", "1a", 0.9134, 0.488, 0.1365], ["O", "1a", 0.9455, 0.3479, 0.2563], ["O", "1a", 0.9725, 0.1528, 0.421], ["O", "1a", 0.9734, 0.9499, 0.6994], ["O", "1a", 0.998, 0.0534, 0.5482]], "relaxed_in": "r²SCAN", "starting_structure": "a calculated one from the Materials Project"}, "values": {"host_band_gap_eV": 4.52, "stable_charges": null, "transition_levels": [{"charges": "+1/-1", "above_valence_band_eV": null, "below_conduction_band_eV": null}]}, "ground_state": {"method": "r²SCAN", "program": "our DFT code", "energy_above_hull_meV_per_atom": 12, "magnetic_order": "none"}, "notes_on_the_results": {"notes": ["Charges from +1 to −1 were calculated, in a supercell of 228 atoms whose images lie 9.3 Å apart. There, at one mean-value k-point, away from Γ, VASP relaxed eleven defect structures with PBEsol, and then, with r²SCAN, the best at each charge that the defect held. A relaxation stops, often at its first step in the second functional, once it is predicted to gain under 4 meV more in the first or 8 meV in the second, and that gain is counted. One that runs out of steps may have up to 50 meV left. The size correction (after Kumagai and Oba) uses a static permittivity of 24 to 32 by axis. Of three sites it is on the one that is lowest at a charge of −1, by 0.07 and 0.45 eV in PBEsol. Its other charges were started only there, and on another site its levels may differ. Of the six sites that Nb has, only three were calculated.", "VASP then ran HSE06 on three of the defect's structures and on the perfect cell, with the atoms held. Those are the states that were stable in r²SCAN or might become so, with any other spin that lay lowest in PBEsol but that neither of the two could hold, and the hybrid hasn't tested any other charge. The valence-band top is the perfect cell's highest level, moved by r²SCAN's step from its k-point to the true top, and the gap of 4.5 eV is HSE06's by our DFT code.", "The study in r²SCAN has these doubts. A hole traps itself beside it by 0.66 eV, and in the perfect crystal by 0.74 eV, so the defect hardly binds it, and the energy and levels at a charge of 0 aren't counted. The hybrid ran only on its structures, so a level beside a charge of 0 isn't settled here either.", "As the Fermi level rises through the gap, the defect's charge seems to go from +1 to −1. (+1/−1) isn't settled, and came out 0.79 eV above the valence-band top and 3.74 eV below the conduction-band bottom. It takes more than one electron at once (negative U), and there the charge 0 lies 0.19 eV higher.", "Counting from the valence-band top, the study from r²SCAN's energies, in the same gap, has (+1/0) at 0.55 eV; (0/−1) at 0.66 eV. That study's energy at a charge of 0 isn't plain r²SCAN's, whose self-interaction tends to spread a carrier. The trapped hole's energy is taken from its orbital, as calculated in the same structure without that carrier. Not all of that study's levels are settled.", "At a charge of −1, it has 6 O at 1.93 to 2.04 Å, where Nb had 6 O at 1.94 to 2.11 Å. At a charge of +1, it has 6 O at 1.91 to 1.97 Å, where Nb had 6 O at 1.94 to 2.11 Å, and lies 0.3 Å off the site, and 2 O atoms have moved 0.6 to 0.7 Å off their sites, and two O have formed a bond of 1.49 Å.", "At a charge of +1, HSE06 leaves a force of 0.8 eV/Å, net of any in the perfect cell, on an atom, so that state might gain up to some tenths of an eV by relaxing. With self-interaction taken out, the study in r²SCAN traps a hole 0.66 eV from the valence-band top, at a charge of 0. Methods can differ by half an eV or more on such a carrier, even on one structure.", "Another form of this crystal is 4 meV per atom lower, so this one may be unstable to a distortion that this supercell can't hold."]}, "run_times": {"this_property": ["Our DFT code, r²SCAN single point (76 atoms, 16 k-points): 23 s on 16 vCPUs (AMD EPYC).", "Our DFT code, HSE06 single point with band energies (76 atoms, 9 k-points, bands at 4 k-points): 12 min on 32 vCPUs (AMD EPYC).", "Our DFT code, r²SCAN single point with band energies (76 atoms, 30 k-points, bands at 4 k-points): 50 s on 16 vCPUs (AMD EPYC).", "Our DFT code, r²SCAN DFPT Γ-point phonons, permittivity and Born charges with their ground state (76 atoms, 16 k-points, further k-points of its own for the field's response): 90 min on 16 vCPUs (AMD EPYC).", "pydefect, finite-size charge corrections, 22 runs: 3 to 7 s each on 4 vCPUs, summing to 94 s.", "Its runs, timed or not, include those on the perfect crystal, and the semilocal search for the defect's structures."]}}